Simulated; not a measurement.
{"formula": "Al2Se3", "space_group": "I4_1md", "property": "band gap", "method": {"name": "HSE06, without phonons or spin–orbit coupling, but for the values that name the coupling", "program": "dft", "known_error": "In our tests on 150 semiconductors to which it gave 1 to 4 eV, HSE06 missed the measured gap by 0.3 eV on average, and was up to about 1 eV too narrow in ionic ones."}, "notes": ["In our tests on 16 gaps under 4 eV, HSE06 with the coupling was 0.2 eV narrower than measured on average, and it can be 1 eV narrower in an ionic crystal."], "caution": "The crystal's structure or ground state is in some doubt; see the notes after the results.", "values": {"band_gap_eV": 3.44, "gap_type": "direct", "valence_top_at": "Γ", "conduction_bottom_at": "Γ", "least_direct_gap_eV": 3.44, "band_gap_with_spin_orbit_eV": 3.36}, "measured": ["Measured on Al2Se3 (wurtzite, P63mc): band gap 3.1 eV (298 K).", "Measured on Al2Se3 (defect wurtzite, P63mc): band gap 3.1 eV (300 K).", "Measured on Al2Se3 (α): band gap 3.1 eV."], "structure": {"cell": {"a": 7.055, "c": 10.935}, "sites": [["Al", "8b", 0, 0.2296, 0], ["Se", "4a", 0, 0, 0.6255], ["Se", "8b", 0, 0.2458, 0.2196]], "relaxed_in": "r²SCAN+rVV10", "starting_structure": "a calculated one from the Open Quantum Materials Database"}, "ground_state": {"method": "r²SCAN+rVV10", "program": "dft", "energy_above_hull_meV_per_atom": 25, "band_gap_eV": 2.99, "magnetic_order": "none"}, "notes_on_the_results": {"notes": ["The gap with spin–orbit coupling is HSE06's, less the 0.08 eV that the coupling takes from the gap in r²SCAN on this structure.", "The remaining notes are on the crystal's structure and ground state.", "The crystal lies 25 meV per atom above another structure of this formula, one built by analogy with a form of GaCrSe₃, in space group Pnma.", "Another structure of this formula, a measured one (COD 2310488) in space group Cc, lies 20 meV per atom below the crystal."]}, "run_times": {"this_property": ["HSE06 single point with band energies (10 atoms, 75 k-points, bands at 5 k-points): 26 s on 16 vCPUs (AMD EPYC).", "r²SCAN single point, 2 runs (10 atoms): 11 s (75 k-points) and 13 s (144 k-points) on 4 vCPUs (AMD EPYC).", "r²SCAN single point with band energies, 4 runs (10 atoms, 75 k-points): from 10 s (bands at 5 k-points) to 19 s (bands at 42 k-points) on 4 vCPUs (AMD EPYC), summing to 53 s.", "r²SCAN+SOC single point with band energies (10 atoms, 75 k-points, with a search for the band edges over many further k-points): 32 s on 16 vCPUs (AMD EPYC).", "Together these used 21 vCPU-minutes.", "Of these, the runs added for a study of the band edges with spin–orbit coupling (methods run: r²SCAN, r²SCAN+SOC) used 14 vCPU-minutes.", "A calculation may also rest on runs that weren't added for it."]}}